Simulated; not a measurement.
{"formula": "BaZr2F10", "space_group": "C2/c", "property": "lattice thermal conductivity", "of": {"temperature_K": 600}, "method": {"name": "the phonons' Boltzmann equation with three-phonon, four-phonon and isotope scattering, and wave-like tunnelling between branches, on forces from r²SCAN", "program": "The DFT code, phono3py 4.13 and FourPhonon 1.3, with our own scripts for the force constants", "known_error": "In our tests near 300 K, some in PBEsol, crystals that were too anharmonic for this method or had imaginary modes came out at 0.3 to 4 times the measured value."}, "notes": ["An element's sites are numbered in the order in which the structure lists them.", "Wavevectors q are in the reciprocal axes of the conventional cell.", "The remaining notes are on the crystal's structure and ground state.", "The gap of a halide in r²SCAN is typically 25 to 35% too narrow, by our tests."], "caution": "Some of these results are doubtful; see the notes after them.", "values": {"conductivity_W_per_m_K": null}, "structure": {"cell": {"a": 6.074, "b": 15.644, "c": 8.779, "beta": 106.65}, "sites": [["Ba", "4e", 0, 0.0699, 0.25], ["Zr", "8f", 0.1874, 0.3447, 0.0972], ["F", "4e", 0, 0.2988, 0.25], ["F", "4e", 0, 0.7987, 0.25], ["F", "8f", 0.1121, 0.3602, 0.5636], ["F", "8f", 0.1487, 0.2068, 0.0701], ["F", "8f", 0.194, 0.0552, 1.0001], ["F", "8f", 0.2412, 0.4328, 0.2663]], "relaxed_in": "r²SCAN", "starting_structure": "a measured one from the Crystallography Open Database"}, "ground_state": {"method": "r²SCAN", "program": "dft", "energy_above_hull_meV_per_atom": 14, "magnetic_order": "none"}, "notes_on_the_results": {"notes": ["The conductivity isn't settled, since at 600 K the calculated widths of its phonons are on average 32.0% of their frequencies, counting none as over 100%, and we trust this perturbation theory only up to 8%. Without four-phonon scattering, whose calculated rates are unsure once they are so high, the mean width would be 16.5%. The fitted force constants give no imaginary phonon.", "The solution itself came to 0.75 W/(m K), as a mean over directions. That and the figures below may be far off, and count as no values. In our tests, crystals that were too anharmonic mostly came out at 0.4 to 0.9 times their measured conductivities, but CuI at 4 times. The force constants were fitted to the forces in 70 randomly displaced supercells, with Born charges found by perturbation theory with r²SCAN.", "By direction, the solution came to 0.76 W/(m K) along a, 0.68 along b and 0.83 along c.", "The heat capacity is 2.57 MJ/(m³ K). In displacements as large as classical thermal motion's, the cubic forces are 25% of the harmonic ones. The strongest bonds set that figure, which says little of a loosely held atom. Over all the modes, most of which carry little heat, the phonons' widths are on average 32.0% of their frequencies, and would be 16.5% without four-phonon scattering. Four-phonon collisions make 46% of the scattering of those that carry the heat.", "Half of the heat is carried by phonons below 82 cm⁻¹, and nine tenths below 483, in a spectrum that reaches 633. Half is carried by free paths of over 0.23 nm, in modes that hold 3.8% of the heat capacity. Half is carried by phonons that are faster than 1.7 km/s, and half by those that live longer than 0.15 ps. These medians follow whichever modes still carry the heat, so more scattering can raise them.", "By frequency, in steps of 100 cm⁻¹ from zero, the shares of the heat are 53, 8, 11, 12, 7 and 7%, with 2% above 600. By branch, counted from the lowest at each wavevector, the first 6 carry 6, 15, 16, 5, 3 and 1%, and the other 72 together 54%.", "These are the 8 modes with the largest shares of the heat on this mesh of 210 wavevectors, each with its number of equivalent wavevectors, its frequency, speed and lifetime, and their joint share: branch 3 at q = (0, 0, 1/5), ×2, 30 cm⁻¹, 4.7 km/s, 1.5 ps, 6.1%; branch 2 at q = (1/7, 0, 0), ×2, 22 cm⁻¹, 4.6 km/s, 1.4 ps, 5.7%; branch 2 at q = (0, 1/3, 0), ×2, 15 cm⁻¹, 2.2 km/s, 3.8 ps, 2.9%; branch 3 at q = (0, 1/3, 0), ×2, 26 cm⁻¹, 3.5 km/s, 1.3 ps, 2.8%; branch 4 at q = (1/7, 0, −1/5), ×2, 47 cm⁻¹, 3.9 km/s, 0.47 ps, 1.4%; branch 1 at q = (1/7, 1/3, 1/5), ×4, 23 cm⁻¹, 1.8 km/s, 1.4 ps, 1.2%; branch 1 at q = (1/7, 0, 1/5), ×2, 18 cm⁻¹, 2.8 km/s, 1.0 ps, 1.1%; branch 4 at q = (1/7, 1/3, −1/5), ×4, 51 cm⁻¹, 2.8 km/s, 0.46 ps, 1.1%. The modes nearest Γ also stand for the longer waves that the mesh misses, so their shares, and those of the lowest frequencies, depend on the mesh. The four-phonon rates are sampled at random, so the lifetime and share of a mode that is scattered mostly that way can be far off.", "It would be 18% higher without four-phonon scattering, the same with one isotope of each element, and the same by relaxation times, which treat every collision as resisting the flow. Tunnelling between modes gives 87% of it, or 0.65 W/(m K), which is left out of the shares of the heat above. In grains of 100 nm, whose walls scatter every phonon, it is 0.75 W/(m K), or 100% as much. Of the heat in those grains, tunnelling aside, half is carried below 86 cm⁻¹ and nine tenths below 484, and the lowest three branches carry 35%. With the bulk crystal's tunnelling, the conductivity within such a grain is 0.76 W/(m K) along a, 0.68 along b and 0.82 along c. Tunnelling isn't calculated again for the mean values without four-phonon scattering, with one isotope of each element and in grains, but is held at 0.65 W/(m K).", "By the fitted force constants, the lowest optical mode at Γ is 31 cm⁻¹, with 83% of its kinetic energy on F (37% on F6 and 19% on F2) and 16% on Zr; and the lowest mode of the waves that double the cell, at q = (1/2, 1/2, 1/2), is 16 cm⁻¹, with 80% of its kinetic energy on F (39% on F6 and 16% on F5) and 12% on Ba. Under 40 cm⁻¹ the fit can be off by tens of cm⁻¹, and can hide a weak instability.", "At 600 K its phonons are strongly damped. Heat then also shifts their frequencies, which is left out, and can change the value by a third or more.", "In its harmonic spectrum, by frozen waves, a mode at Γ or on the zone's boundary is too soft, beside the calculation's noise, to be sure of its frequency or that it's real."]}, "run_times": {"this_property": ["Drawing of randomly displaced supercells: 3 s on 4 vCPUs (AMD EPYC).", "r²SCAN single point, 6 runs (78 atoms, 2 k-points): 16 to 19 s each on 4 vCPUs (AMD EPYC), summing to 1.8 min.", "r²SCAN single point, 68 runs: from 9 s (104 atoms, 2 k-points) to 30 s (130 atoms, 4 k-points) on 16 vCPUs, summing to 18 min.", "r²SCAN DFPT permittivity and Born charges with their ground state (26 atoms, 24 k-points, further k-points of its own for the field's response): 17 s on 16 vCPUs (AMD EPYC).", "phono3py and FourPhonon, phonon Boltzmann transport with three-phonon scattering and randomly sampled four-phonon processes, after a fit of force constants to given forces (26 atoms, 210 three-phonon q-points): 11 min on 16 vCPUs (AMD EPYC).", "Together these used 7.8 vCPU-hours."]}}